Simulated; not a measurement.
{"formula": "GaGeSe", "space_group": "R-3m", "property": "electronic permittivity and Born charges", "method": {"name": "HSE06 perturbation theory, with the ions held, on the structure from r²SCAN+rVV10", "program": "dft", "known_error": "In our tests of HSE06 on 19 crystals without moments, the electronic permittivity was typically 2% from the measured one, and at worst 35% too low."}, "notes": ["The indices and the reflectance, at normal incidence, hold well below the gap and above the vibrations, and the polarisability is by Clausius and Mossotti's relation. A single permittivity is a mean over directions, and the single index and the reflectance follow from the mean electronic permittivity. The principal indices are listed lowest first, and the birefringence is their spread.", "Tensors have x along a and y in the plane of a and b, and a Born tensor is that of the atom at its site's listed position, with a row for each direction of the field.", "The structure's stability wasn't tested in HSE06."], "caution": "Some of these results are doubtful; see the notes after them.", "values": {"electronic_permittivity": 8.37, "refractive_index": 2.89, "principal_refractive_indices": [2.657, 3.004, 3.004], "birefringence": 0.347, "reflectance_below_the_gap": 0.236, "electronic_polarisability_Å3_per_formula_unit": 12.3, "electronic_permittivity_tensor": [[9.02, 0, 0], [0, 9.02, 0], [0, 0, 7.06]], "born_charges_e": [{"site": "Ga", "mean": 2.09, "tensor": [[2.47, 0, 0], [0, 2.47, 0], [0, 0, 1.32]]}, {"site": "Ge", "mean": -0.09, "tensor": [[0.01, 0, 0], [0, 0.01, 0], [0, 0, -0.29]]}, {"site": "Se", "mean": -2.0, "tensor": [[-2.48, 0, 0], [0, -2.48, 0], [0, 0, -1.03]]}]}, "structure": {"cell": {"a": 3.865, "c": 33.489}, "sites": [["Ga", "6c", 0, 0, 0.2519], ["Ge", "6c", 0, 0, 0.1796], ["Se", "6c", 0, 0, 0.382]], "relaxed_in": "r²SCAN+rVV10", "starting_structure": "a calculated one, made by putting other elements into a structure from the Materials Project or the Crystallography Open Database and relaxing it with the learned potential PET-OMat"}, "ground_state": {"method": "r²SCAN+rVV10", "program": "dft", "energy_above_hull_meV_per_atom": 8, "magnetic_order": "none"}, "notes_on_the_results": {"notes": ["Those differ slightly, which adds to the error of any difference between the runs, and can by itself fail a check.", "The field's first k-mesh was too coarse, so HSE06's response is from a finer one.", "Where the gap without exact exchange is narrow or closed, as it is here, HSE06's electronic permittivity can be far off.", "The remaining notes are on the crystal's structure and ground state.", "At its size, the gap in r²SCAN+rVV10 is typically 20 to 40% too narrow, by our tests, and can be under half the real one."]}, "run_times": {"this_property": ["HSE06 single point (6 atoms, 64 k-points): 14 s on 16 vCPUs (AMD EPYC).", "HSE06 DFPT permittivity and Born charges with their ground state (6 atoms, 64 k-points): 11 min on 16 vCPUs (AMD EPYC).", "r²SCAN DFPT permittivity and Born charges with their ground state (6 atoms, 64 k-points): 1.9 min on 4 vCPUs (AMD EPYC).", "r²SCAN DFPT permittivity and Born charges with their ground state (6 atoms, 338 k-points, further k-points of its own for the field's response): 2.3 min on 4 vCPUs (Intel Xeon Platinum 8488C).", "HSE06 DFPT permittivity and Born charges with their ground state (6 atoms, 432 k-points, further k-points of its own for the field's response): 4.0 min on 32 vCPUs (AMD EPYC).", "Together these used 5.4 vCPU-hours."]}}